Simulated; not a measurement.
{"film": "Ti5Si3", "face": "Ti₅Si₃(0001)", "precursor": "Ti(N(CH3)2)2Cl2", "co_reactants": ["SiH3Cl"], "about": "A calculated cycle of thermal atomic layer deposition (ALD), in growth on one face of the film itself, so it says nothing of nucleation on another material. Its values are calculated, and use a measurement only where they say so. The precursor and the process may never have been tried, and volatility wasn't calculated. * marks an adsorbed species, (g) a gas and (s) a solid. Formulas show which atoms are joined, and no multiple bonds.", "caveat": "In rev-vdW-DF2's tests of this slab with Cl, CO and an adatom, a finer k-mesh than the energies' moved an energy of adsorption by up to 0.005 eV (0.2%), and more held layers by 0.08 eV (3.8%), where the percentages are of those energies' mean size. The moments lie in the slab's held underside, and the calculated crystal has none. They vary by a few μB a cell with the method and the k-mesh, at little cost in energy. r²SCAN+rVV10 would make the clean slab a stronger magnet, and 10 meV an atom lower than without spin, but that state isn't used.", "series": ["Thermal ALD on Ti₅Si₃(0001) with SiH3Cl, in which the metal's precursor changes", "Thermal ALD on Ti₅Si₃(0001) from Ti(N(CH3)2)2Cl2, in which the co-reactant changes", "Thermal ALD from Ti(N(CH3)2)2Cl2 and SiH3Cl, in which the film or its face changes"], "conditions": "Ti(N(CH3)2)2Cl2 at 10 Pa for 2 s, then SiH3Cl at 100 Pa for 10 s, each followed by 5 s in vacuum.", "method": {"slab": "The slab was cut from the crystal at rev-vdW-DF2's lattice (a = 7.444, c = 5.105 Å), and is 7.7 Å thick, with its lowest 53% of atoms held and Si and Ti outermost. In rev-vdW-DF2 it had the lowest surface energy of 13 endings of 3 low-index faces that aren't polar, each in its smallest cell, at chemical potentials midway between those of the film's equilibria with its two neighbouring solids. It's a magnet in rev-vdW-DF2, with up to 0.3 μB on an atom, and the learned potentials that proposed its structures take no spin.", "dft": "Plane-wave PAW DFT in our DFT code. Each adsorbed fragment and each step was calculated alone on a slab about 11 to 14 Å wide. Learned potentials proposed poses and paths, and rev-vdW-DF2 gave the structures and the adsorbates' harmonic vibrations. r²SCAN+rVV10, optB88-vdW and RPBE are single points on those. optB88-vdW is close kin to rev-vdW-DF2, so their agreement shows little. RPBE has no dispersion, and can leave a molecule unbound on those structures, which acts as a false barrier to its landing, so its kinetics means little for bulky precursors. r²SCAN+rVV10 would make this slab a magnet, so for states with a moment it ran without spin, and rev-vdW-DF2's change with spin was added. ", "network": "The steps were listed by rule: the loss of each ligand, the scissions of small fragments, chosen transfers of H and of ligands, and the ways to volatile products. A step outside that list may be faster. A metal complex or silane that any of our cycles doses is taken only in the pose in which it lands, even where a step makes it on the face. Some have a form that is lower by 0.2 to about 2 eV, so such a step can be far too slow. A larger ligand breaks down only by the one or two routes that a rough search with the learned potential PET-MAD found easiest, and takes H in one order. That choice matters: for one Ru precursor, adding other cycles' carbon fragments cut the growth 7 to 600 times, and the precursor's own deposition thousands of times.", "rates": "Harmonic transition-state theory, on the adsorbates' own modes less a saddle's lowest, with those under 50 cm⁻¹ raised to that, and ideal gases with their full entropy. There's no tunnelling, and equivalent paths count once. Diffusion and a molecule's landing in its adsorbed state are assumed to have no barrier. An atom joins or leaves a solid, with no barrier, as a bare adatom. On a flat face a lone one usually lies well above the solid, so the last ligand may leave more easily at a real step or island. A metal atom can also do so with one of the face's O, as at a kink, and in a further run with one halogen. Either can give etching, which may or may not be real. Where DFT's layers of a compound film's own elements, or of Al or Zn, gather into islands, atoms also pass straight between those and the solids, which can speed etching as well as growth, though a step's values are a lone adatom's. Other atoms first have to leave theirs.", "simulation": "Our own mean-field rate equations, with 15 sites a nm² and nothing fitted to measurements, ran from the clean face for up to 100 cycles. Residues can go on building up for thousands, so even a growth that isn't marked as still changing may later fall, or stop. By-products never return, one with a metal, Si or B but no C or H leaves no faster than its vapour pressure in that functional allows (where it isn't also a reactant, and the calculated solids and 100 Pa of O2 can make it up; RPBE's is often many powers of ten above the others', and can give false etching), and the face keeps its structure. In a cycle, residues stay on top and block the face, and a solid that their chemical potentials favour is only noted. The precursor was also run by itself, on the steps that all its cycles on this face share, and once more with its metal's carbides, nitrides, oxides and phosphides free to grow and one atomic layer of the film within reach. Any carbon of its own can also become graphite, with no barrier, in a third such run, and in no other. In those three its own O, and its N except on a nitride, are crowded as its other fragments are. No other solid has a surface of its own, so the model can miss the growth of an oxide that ends a real window. The cycles ended sooner only where they repeated exactly, or were very slow to integrate. Any others are marked as still changing if their deposit varied by over 5% plus 0.005 atoms a nm² in the last 30, unless they swing. A swing's mean can depend on the time steps. The metal and each calculated compound of the film's two elements can grow, with no barrier to nucleation or to mixing, though a bare metal atom reaches a compound only through its pure solid, and one atomic layer of the earlier film can react in each cycle, or in the whole of a reactant's run by itself. Many windows rest on that depth. Si or B that nothing takes up stays adsorbed, so its dose limits itself by assumption. Bare foreign adatoms that are under 1e-20 a site name no solid, unless the face also holds islands of them, or bare carbon chains.", "crowding": "A fragment's binding weakens as in DFT's layers of it, or of one with the same two or more atoms other than H, and steeply beyond the densest, which a small cell can make too sharp for a large ligand. Any other, and NH3, is raised by the layer's spreading pressure times its van der Waals footprint, and if it's volatile by at most its binding. Any attraction in DFT's layers is left out, unless single atoms gather into islands. A gas with a calculated vapour pressure counts as volatile above 1e-4 Pa, a sharp switch that can itself start or stop the growth. Only this cycle's own layers lend their curves, so another cycle on this face may crowd the same fragment differently. A molecule that may lie on top of the layer takes almost no room, so one that evaporates slowly can pile up past a layer. A metal complex's saddle is raised as its reactants are, and any other by the mean of its two sides. There are no hydrogen bonds between unlike species, so NH3 and H2O are hindered too much. In 5678 of our rev-vdW-DF2 calculations of a fragment or a saddle in a layer of another, made after this rule was chosen, the mean rise was 0.52 eV, and 0.80 eV by this rule, whose mean error was 0.50 eV (77% of the rises' mean size). 40% of those layers were of O, CO, Cl or F, and 75% on pure metals. A full layer can jam, since a step's products need their whole size in it, which can give a false lack of growth. Growth can be very sensitive to those sizes: making one residue 7% smaller cut one cycle's a hundredfold, and giving fragments that differ only in H their own sizes, in place of one, moved some onsets by over 200 K, in several functionals alike. The model also assumes that H crowds only H, that bare metal atoms crowd only each other, that a co-reactant's own O, N, halogen, Si, B, Al or Zn species crowd only each other (but for O beside a halide or oxide precursor), and that all the rest crowd each other. In DFT's layers those groups do crowd each other. The assumption stands in for a real layer's defects and for reactions on top of it, so the groups' amounts can add up to more than a real face holds. One further run has a single group. Where a layer was calculated in two cells, and its lone fragment binds more strongly in the wider one than in the narrower, that gain is left out, as is any smaller repulsion."}, "checks_against_measurements": ["This model missed our pass mark against published processes (70% of each outcome right, and temperatures within 50 K, better than guessing their median and 75% in order). So did an earlier version, whose cases guided its changes. It ran at its own doses, on flat faces, and is fitted to no case, but wasn't built blind to any. Growth counted, self-limited or not, at any temperature that the paper tried, unless one foreign solid stayed favoured. The figures are rev-vdW-DF2's. Its new cases are too few for a pass. Of 6 processes that grew the metal, it grew it in 3, but all of those are just old cases with one more dose. In 6 that grew an oxide or a nitride, it grew no metal, but nothing else either. For 7 precursors, its temperatures of decomposition were a mean 219 K from the published ones (42% of the absolute temperature; +162 K with its sign), or 120 K (23%; +40 K) if their carbon can become graphite, against 85 K for guessing their median. Many of the published ones are only upper bounds, and one is disputed. On the old cases, which are no test of the changes, it grew the metal in 19 of the 24 that did (RPBE in 4, and rev-vdW-DF2 in 2 if every adsorbate crowds every other), and wrongly in 3 of the 11 that didn't. It was off by 78 K (16%; +58 K) in 18 lowest reported temperatures of growth, against 47 K for guessing, and by 267 K (50%; +255 K) in 8 of decomposition, or 126 K (24%; +37 K) with graphite, against 86 K. Temperatures outside 50 to 650 °C count as those ends, and without graphite 9 of the 15 precursors didn't decompose below 650 °C. Most of the processes that grew the metal burn the ligands of Ru, Rh or Ir, and none confirms the model's growth from a chloride, or of a silicide or an aluminide.", "The model also missed our pass mark on published processes for Co, Cu, Ni, Pt, W and four nitrides, with no silicide or aluminide among them. They were listed beforehand, but the model was then changed after runs on closely related cycles, and a few weren't calculated. In rev-vdW-DF2 it grew the metal in 13 of 15 that did (7 if every adsorbate crowds every other, and 4 in RPBE), though two of those were only a Cu precursor's own decomposition. The count stayed at 13 until more of nitrogen's steps were added, which made it 14, but that came after these results had been seen, so the gain is no test. It grew the metal in just 2 of 12 more that had been set aside as poorer tests. It grew a conducting nitride in 2 of 10 that did, and only from 450 °C. Of 28 that gave an oxide, another nitride or nothing, it wrongly grew the conductor in 11 (4 with that crowding), and nothing in 14. With O₂ or O₃ as the only co-reactant, all 12 processes of Co, Cu, Ni and W really gave oxides, but it gave the metal in 7. It was off by a mean 122 K (23% of the absolute temperature; +89 K with its sign) in 11 lowest reported temperatures of growth, most of all on the nitrides, against 79 K for guessing their median. In 11 temperatures of decomposition, many only bounds and none on Cu or Ni, it was off by 264 K (51%; +264 K), or 135 K (26%; +84 K) with graphite, against 66 K. Those figures count as 650 °C the 2 that didn't grow below that, and the 7 that didn't decompose (1 with graphite).", "Against the tabulated enthalpies of 26 whole reactions of 12 precursors (halides, carbonyls and RuO₄), for each molecule of precursor, the mean absolute error was 1.57 eV (47% of the mean size) in rev-vdW-DF2, 1.59 (47%) in r²SCAN+rVV10, 1.94 (57%) in optB88-vdW and 1.76 (52%) in RPBE. Every one was too far uphill in every method, so the methods' spread doesn't show this error. VASP repeated three of them in all but RPBE, and was a further 0.05 to 0.36 eV uphill (2% to 13% of the error). In rev-vdW-DF2, 93 differences between them of over 0.3 eV (5.1 on average) were 15% off, and 95% had the right sign. So rev-vdW-DF2 missed our pass mark (0.5 eV and 15%). For 3 that burn two precursors' ligands, the mean absolute error was 5.53 eV (8.9% of the mean size) in rev-vdW-DF2, 4.46 (7.1%) in r²SCAN+rVV10, 5.67 (9.1%) in optB88-vdW and 4.88 (7.8%) in RPBE. So rev-vdW-DF2 missed our pass mark (the same).", "Against 15 barriers of small molecules on Ru, Rh, Ir and NiAl, derived from measurements (three are those of functionals that match molecular beams, one of them RPBE), the mean absolute error was 0.41 eV (46% of the mean size) in rev-vdW-DF2, 0.50 (55%) in r²SCAN+rVV10, 0.35 (39%) in optB88-vdW and 0.16 (18%) in RPBE. On average rev-vdW-DF2 put the 7 from the gas 0.56 eV (77%) too low, the 5 splittings on the surface 0.29 eV (31%) too low and the 3 recombinations 0.28 eV (22%) too high. In rev-vdW-DF2, 29 differences between them of over 0.2 eV (0.87 on average) were 58% off, and 86% had the right sign. So rev-vdW-DF2 missed our pass mark (0.2 eV and 25%, with differences under 50% off and 85% right in sign). RPBE met it. Trends between faces are barely tested. No measured case had a halogen, a precursor or a large ligand, or was on Mo or a silicide.", "Against 9 binding energies of H, O and small molecules on Ru, Rh and Ir, derived from measurements, the mean absolute error was 0.33 eV (29% of the mean size) in rev-vdW-DF2, 0.49 (43%) in r²SCAN+rVV10, 0.33 (29%) in optB88-vdW and 0.29 (25%) in RPBE. In rev-vdW-DF2, all of them were too strong. RPBE's error is mostly that of NH₃ and two alkanes, which it binds too weakly or not at all. In rev-vdW-DF2, 7 differences between them of over 0.2 eV (0.61 on average) were 25% off, and 100% had the right sign. So rev-vdW-DF2 missed our pass mark (0.2 eV and 25%, with differences under 50% off and 85% right in sign). Trends between faces are barely tested. No measured case had a halogen, a precursor or a large ligand, or was on Mo or a compound."], "this_network": {"fragments": 78, "steps": {"with a saddle": 118, "with no saddle on their lowest proposed path": 7, "with an estimated top": 5, "dropped, since a fragment of theirs falls apart by itself": 1}, "layers": 18}, "how_steps_are_given": "All are for the bare face, and count from reactants that lie apart, so crowding changes them. A rate is the constant times each reactant's coverage, and a landing's is for one site at its dose's pressure. The bonds and the prefactor are rev-vdW-DF2's, and the prefactor goes with the electronic barrier at 300 °C. The lists of fastest steps rank only scissions, chosen transfers and desorption, and not additions or most other reverse steps, which may be faster.", "cycle": {"simulation": "rev-vdW-DF2's at 250 °C", "outcome": "self-limited growth, off the film's composition", "its last cycle's balance for each Ti atom, to two figures, without traces but with side reactions, which an endless supply of gas can make huge": "1.2 Ti(N(CH3)2)2Cl2(g) + 6.2 SiH3Cl(g) → TiSi2(s) + 0.21 TiCl4(g) + 0.12 SiH3N(CH3)2(g) + 3.8 SiH2Cl2(g) + 2.3 CH3NCH2(g) + 0.061 SiCl2(g) + 6.1 H2(g) + 0.2 SiH4(g)", "route": "One closed route along that cycle's net flows, for one unit of TiSi2. Others run beside it, so its net reaction needn't be the balance.", "net": {"reaction": "Ti(N(CH3)2)2Cl2(g) + 6 SiH3Cl(g) → TiSi2(s) + 4 SiH2Cl2(g) + 2 CH3NCH2(g) + 6 H2(g)", "electronic energy, and free energy at 200, 300 and 400 °C with each gas at 1 bar, in eV": {"rev-vdW-DF2": [2.27, -0.91, -1.47, -2.04], "r²SCAN+rVV10": [2.72, -0.46, -1.02, -1.59], "optB88-vdW": [2.8, -0.37, -0.93, -1.5], "RPBE": [2.43, -0.75, -1.31, -1.88]}, "agreement": "The functionals agree on the sign at 300 °C, where they differ by up to 0.54 eV, or 46% of its mean size.", "by_other_methods": {"about": "Enthalpy at 298 K, partly from measurement. The gases and the solid's free atoms are in each method, in Gaussians, with rev-vdW-DF2's vibrations. It has no spin–orbit coupling, whose lowering of a heavy atom would put deposition further downhill. No rate or simulation uses it. Against the tabulated enthalpies of 12 reductions of gaseous halides and oxides by H₂, the mean absolute error was 0.46 eV (20% of the mean size) in ωB97M-V, 0.55 (23%) in ωB97M(2) and 0.35 (15%) in CCSD(T). So ωB97M-V missed our pass mark (0.5 eV and 15%). On the 26 reactions by which the slabs' methods were checked, the mean absolute error was 0.72 eV (21% of the mean size) in ωB97M-V, 0.85 (25%) in ωB97M(2) and 0.32 (9.4%) in CCSD(T). On the 3 that burn ligands, the mean absolute error was 1.68 eV (2.7% of the mean size) in ωB97M-V, 1.68 (2.7%) in ωB97M(2) and 0.32 (2.1%) in CCSD(T) (on the 1 that gave a value). No scored case had Rh or Ir.", "enthalpy_at_25_°C_eV": {"CCSD(T)": 1.56, "ωB97M-V": 1.18, "ωB97M(2)": 1.63}}}, "doses": [{"dose": "Ti(N(CH3)2)2Cl2", "sum": "Ti(N(CH3)2)2Cl2(g) + 2/3 Si* → 1/3 TiSi2(s) + 2/3 TiCl3* + 2 CH3NCH2(g) + 2 H*", "steps": [{"step": "Ti(N(CH3)2)2Cl2(g) → Ti(N(CH3)2)2Cl2*", "rev-vdW-DF2": [-3.4, 0.0, 3.7, 3.7, 3.7], "r²SCAN+rVV10": [-3.68, 0.0, 3.7, 3.7, 3.7], "optB88-vdW": [-3.46, 0.0, 3.7, 3.7, 3.7], "RPBE": [-1.18, 0.0, 3.7, 3.7, 3.7]}, {"step": "Ti(N(CH3)2)2Cl2* → Ti(CH3NCH2)(N(CH3)2)Cl2* + H*", "times": "2", "rev-vdW-DF2": [-1.22, 0.47, 9.4, 10.0, 10.5], "r²SCAN+rVV10": [-1.22, 0.6, 8.1, 8.9, 9.6], "optB88-vdW": [-1.1, 0.59, 8.2, 9.0, 9.6], "RPBE": [-0.89, 0.71, 6.9, 8.0, 8.7], "bonds_at_the_saddle": "C–H 1.48 Å", "log10_prefactor": 14.2}, {"step": "Ti(CH3NCH2)(N(CH3)2)Cl2* → Ti(N(CH3)2)Cl2* + CH3NCH2*", "times": "2", "rev-vdW-DF2": [-1.07, 0.08, 12.0, 12.1, 12.2], "r²SCAN+rVV10": [-1.1, 0.09, 11.8, 11.9, 12.1], "optB88-vdW": [-0.98, 0.1, 11.8, 11.9, 12.0], "RPBE": [-0.96, 0.06, 12.1, 12.2, 12.3], "bonds_at_the_saddle": "Ti–N 2.65 Å", "log10_prefactor": 12.8}, {"step": "Ti(N(CH3)2)Cl2* → TiCl2* + N(CH3)2*", "rev-vdW-DF2": [-0.04, 0.58, 6.6, 7.6, 8.4], "r²SCAN+rVV10": [-0.03, 0.66, 5.8, 7.0, 7.8], "optB88-vdW": [0.09, 0.6, 6.4, 7.5, 8.2], "RPBE": [0.21, 0.56, 6.9, 7.9, 8.6], "bonds_at_the_saddle": "Ti–N 3.43 Å", "log10_prefactor": 12.8}, {"step": "Ti(N(CH3)2)Cl2* + N(CH3)2* → Ti(N(CH3)2)2Cl2*", "rev-vdW-DF2": [1.01, 1.54, -3.9, -1.0, 1.0], "r²SCAN+rVV10": [0.99, 1.66, -5.2, -2.1, 0.1], "optB88-vdW": [0.83, 1.45, -2.9, -0.2, 1.7], "RPBE": [0.8, 1.43, -2.7, 0.0, 1.8], "bonds_at_the_saddle": "Ti–N 2.70 Å", "log10_prefactor": 12.5}, {"step": "CH3NCH2* → CH3NCH2(g)", "times": "2", "rev-vdW-DF2": [2.88, 2.88, -12.1, -6.9, -3.2], "r²SCAN+rVV10": [3.06, 3.06, -14.1, -8.5, -4.6], "optB88-vdW": [2.79, 2.79, -11.2, -6.1, -2.6], "RPBE": [1.59, 1.59, 1.5, 4.4, 6.4], "log10_prefactor": 18.4}, {"step": "TiCl2* → TiCl* + Cl*", "times": "1/3", "rev-vdW-DF2": [-0.51, 0.35, 9.0, 9.6, 10.1], "r²SCAN+rVV10": [-0.51, 0.39, 8.6, 9.3, 9.8], "optB88-vdW": [-0.47, 0.33, 9.1, 9.7, 10.2], "RPBE": [-0.37, 0.38, 8.7, 9.4, 9.8], "bonds_at_the_saddle": "Ti–Cl 2.83 Å", "log10_prefactor": 12.7}, {"step": "TiCl* → Ti* + Cl*", "times": "1/3", "rev-vdW-DF2": [-0.4, 0.46, 7.8, 8.6, 9.2], "r²SCAN+rVV10": [-0.39, 0.51, 7.3, 8.2, 8.9], "optB88-vdW": [-0.36, 0.46, 7.8, 8.6, 9.2], "RPBE": [-0.2, 0.54, 7.0, 8.0, 8.7], "bonds_at_the_saddle": "Ti–Cl 2.94 Å", "log10_prefactor": 12.7}, {"step": "TiCl2* + Cl* → TiCl3*", "times": "2/3", "rev-vdW-DF2": [0.57, 0.94, 3.1, 4.8, 6.0], "r²SCAN+rVV10": [0.56, 0.98, 2.7, 4.5, 5.8], "optB88-vdW": [0.53, 0.9, 3.5, 5.2, 6.4], "RPBE": [0.45, 0.88, 3.7, 5.4, 6.5], "bonds_at_the_saddle": "Ti–Cl 2.91 Å", "log10_prefactor": 13.1}, {"step": "Ti* → Ti(s)", "times": "1/3", "reaction_energy_eV": {"rev-vdW-DF2": 0.0, "r²SCAN+rVV10": -0.03, "optB88-vdW": -0.03, "RPBE": 0.03}}, {"step": "1/2 Ti(s) + Si* → 1/2 TiSi2(s)", "times": "2/3", "reaction_energy_eV": {"rev-vdW-DF2": -0.57, "r²SCAN+rVV10": -0.64, "optB88-vdW": -0.48, "RPBE": -0.68}}]}, {"dose": "SiH3Cl", "sum": "2/3 TiCl3* + 6 SiH3Cl(g) + 2 H* → 2/3 TiSi2(s) + 4 SiH2Cl2(g) + 6 H2(g) + 2/3 Si*", "steps": [{"step": "TiCl3* → TiCl2* + Cl*", "times": "2/3", "rev-vdW-DF2": [-0.57, 0.37, 8.7, 9.4, 9.8], "r²SCAN+rVV10": [-0.56, 0.42, 8.2, 8.9, 9.5], "optB88-vdW": [-0.53, 0.37, 8.7, 9.4, 9.8], "RPBE": [-0.45, 0.43, 8.0, 8.8, 9.4], "bonds_at_the_saddle": "Ti–Cl 2.91 Å", "log10_prefactor": 12.6}, {"step": "SiH3Cl(g) → SiH3Cl*", "times": "6", "rev-vdW-DF2": [-2.65, 0.0, 5.0, 5.0, 4.9], "r²SCAN+rVV10": [-2.79, 0.0, 5.0, 5.0, 4.9], "optB88-vdW": [-2.54, 0.0, 5.0, 5.0, 4.9], "RPBE": [-1.71, 0.0, 5.0, 5.0, 4.9]}, {"step": "TiCl2* → TiCl* + Cl*", "times": "2/3", "values": "as above"}, {"step": "SiH3Cl* → SiH2Cl* + H*, with no saddle by assumption", "times": "6", "note": "Many starts of SiH3Cl* fell apart as they relaxed on the learned potential PET-MAD, so the simulation lets it split and rejoin with no saddle, beside any path that has one. DFT didn't test that.", "reaction_energy_eV": {"rev-vdW-DF2": -1.08, "r²SCAN+rVV10": -1.15, "optB88-vdW": -1.05, "RPBE": -0.99}}, {"step": "SiH2Cl* → SiHCl* + H*", "times": "2", "rev-vdW-DF2": [-0.84, 0.37, 9.3, 9.9, 10.4], "r²SCAN+rVV10": [-0.84, 0.53, 7.6, 8.6, 9.2], "optB88-vdW": [-0.83, 0.37, 9.3, 10.0, 10.4], "RPBE": [-0.76, 0.51, 7.8, 8.7, 9.4], "bonds_at_the_saddle": "Si–H 2.04 Å", "log10_prefactor": 13.2}, {"step": "SiHCl* → SiH* + Cl*", "times": "2", "note": "Its lowest proposed path only rose, with no saddle, so the barrier is a lower bound for that path.", "rev-vdW-DF2": [-1.1, 0.15, 11.4, 11.7, 11.9], "r²SCAN+rVV10": [-1.14, 0.19, 11.0, 11.3, 11.6], "optB88-vdW": [-1.07, 0.12, 11.7, 11.9, 12.1], "RPBE": [-0.89, 0.15, 11.4, 11.7, 11.9], "log10_prefactor": 13.0}, {"step": "TiCl* → Ti* + Cl*", "times": "2/3", "values": "as above"}, {"step": "SiH2Cl* + Cl* → SiH2Cl2*, with no saddle by assumption", "times": "4", "note": "Many starts of SiH2Cl2* fell apart as they relaxed on the learned potential PET-MAD, so the simulation lets it split and rejoin with no saddle, beside any path that has one. DFT didn't test that.", "reaction_energy_eV": {"rev-vdW-DF2": 1.69, "r²SCAN+rVV10": 1.73, "optB88-vdW": 1.67, "RPBE": 1.35}}, {"step": "SiH2Cl2* → SiH2Cl2(g)", "times": "4", "rev-vdW-DF2": [2.7, 2.7, -10.9, -6.0, -2.6], "r²SCAN+rVV10": [2.83, 2.83, -12.4, -7.3, -3.7], "optB88-vdW": [2.6, 2.6, -9.9, -5.2, -1.9], "RPBE": [1.68, 1.68, -0.1, 2.9, 5.0], "log10_prefactor": 17.7}, {"step": "SiH* → Si* + H*", "times": "2", "rev-vdW-DF2": [-0.9, 0.25, 10.6, 11.0, 11.3], "r²SCAN+rVV10": [-0.99, 0.23, 10.7, 11.1, 11.4], "optB88-vdW": [-0.88, 0.27, 10.3, 10.7, 11.1], "RPBE": [-0.83, 0.26, 10.5, 10.9, 11.2], "bonds_at_the_saddle": "Si–H 2.11 Å", "log10_prefactor": 13.2}, {"step": "2 H* → H2*", "times": "6", "rev-vdW-DF2": [2.3, 2.41, -12.1, -7.6, -4.4], "r²SCAN+rVV10": [2.49, 2.59, -14.1, -9.2, -5.8], "optB88-vdW": [2.28, 2.4, -12.1, -7.5, -4.4], "RPBE": [2.16, 2.29, -10.9, -6.5, -3.5], "bonds_at_the_saddle": "H–H 0.84 Å", "log10_prefactor": 13.6}, {"step": "H2* → H2(g)", "times": "6", "rev-vdW-DF2": [0.38, 0.38, 10.9, 11.4, 11.8], "r²SCAN+rVV10": [0.42, 0.42, 10.5, 11.1, 11.5], "optB88-vdW": [0.36, 0.36, 11.2, 11.7, 12.0], "RPBE": [0.17, 0.17, 13.0, 13.1, 13.1], "log10_prefactor": 14.8}, {"step": "Ti* → Ti(s)", "times": "2/3", "values": "as above"}, {"step": "1/2 Ti(s) + Si* → 1/2 TiSi2(s)", "times": "4/3", "values": "as above"}]}]}, "competing_reactions": {"fastest_steps_of_each_reactant_and_ligand": {"Ti(N(CH3)2)2Cl2*": [{"step": "Ti(N(CH3)2)2Cl2* → Ti(N(CH3)2)2Cl* + Cl*, with no saddle by assumption", "note": "Many starts of Ti(N(CH3)2)2Cl2* fell apart as they relaxed on the learned potential PET-MAD, so the simulation lets it split and rejoin with no saddle, beside any path that has one. DFT didn't test that.", "reaction_energy_eV": {"rev-vdW-DF2": -1.39, "r²SCAN+rVV10": -1.36, "optB88-vdW": -1.29, "RPBE": -1.27}}, {"step": "Ti(N(CH3)2)2Cl2* → Ti(CH3NCH2)(N(CH3)2)Cl2* + H*", "values": "as above"}, {"step": "Ti(N(CH3)2)2Cl2* → Ti(N(CH3)2)2Cl* + Cl*", "rev-vdW-DF2": [-1.39, 0.47, 8.1, 8.9, 9.4], "r²SCAN+rVV10": [-1.36, 0.58, 6.9, 7.8, 8.6], "optB88-vdW": [-1.29, 0.54, 7.3, 8.2, 8.9], "RPBE": [-1.27, 0.59, 6.8, 7.8, 8.5], "bonds_at_the_saddle": "Ti–Cl 3.01 Å", "log10_prefactor": 13.0}, {"step": "Ti(N(CH3)2)2Cl2* → Ti(N(CH3)2)2Cl2(g)", "rev-vdW-DF2": [3.4, 3.4, -14.3, -8.2, -3.9], "r²SCAN+rVV10": [3.68, 3.68, -17.3, -10.6, -6.0], "optB88-vdW": [3.46, 3.46, -14.9, -8.7, -4.4], "RPBE": [1.18, 1.18, 9.3, 11.3, 12.7], "log10_prefactor": 21.7}], "SiH3Cl*": [{"step": "SiH3Cl* → SiH2Cl* + H*, with no saddle by assumption", "values": "as above"}, {"step": "SiH3Cl* → SiH3* + Cl*", "note": "Its lowest proposed path only rose, with no saddle, so the barrier is a lower bound for that path.", "rev-vdW-DF2": [-1.53, 0.03, 12.6, 12.6, 12.7], "r²SCAN+rVV10": [-1.57, 0.06, 12.2, 12.3, 12.4], "optB88-vdW": [-1.52, 0.02, 12.7, 12.8, 12.8], "RPBE": [-1.34, 0.03, 12.6, 12.7, 12.7], "log10_prefactor": 12.9}, {"step": "SiH3Cl* → SiH2Cl* + H*", "rev-vdW-DF2": [-1.08, 0.33, 9.7, 10.3, 10.6], "r²SCAN+rVV10": [-1.15, 0.37, 9.3, 10.0, 10.4], "optB88-vdW": [-1.05, 0.35, 9.5, 10.1, 10.5], "RPBE": [-0.99, 0.37, 9.3, 10.0, 10.4], "bonds_at_the_saddle": "Si–H 2.16 Å", "log10_prefactor": 13.2}, {"step": "SiH3Cl* → SiH3Cl(g)", "rev-vdW-DF2": [2.65, 2.65, -10.9, -6.1, -2.8], "r²SCAN+rVV10": [2.79, 2.79, -12.5, -7.4, -3.8], "optB88-vdW": [2.54, 2.54, -9.8, -5.2, -2.0], "RPBE": [1.71, 1.71, -0.9, 2.2, 4.3], "log10_prefactor": 17.2}], "N(CH3)2*": [{"step": "N(CH3)2* → CH3NCH2* + H*", "rev-vdW-DF2": [-1.29, 0.78, 5.8, 7.1, 7.9], "r²SCAN+rVV10": [-1.33, 0.81, 5.5, 6.8, 7.7], "optB88-vdW": [-1.24, 0.8, 5.6, 6.8, 7.7], "RPBE": [-1.05, 0.86, 4.9, 6.3, 7.3], "bonds_at_the_saddle": "C–H 1.84 Å", "log10_prefactor": 13.9}]}, "the_precursor_alone": {"about": "One dose and purge of the precursor on the clean face at 400 °C, in rev-vdW-DF2's simulation.", "gases_given_off_less_taken_up_per_nm2": {"CH3NCH2(g)": 12, "H2(g)": 6.6, "Ti(N(CH3)2)2Cl2(g)": -6.4, "TiCl4(g)": 1.6, "HCN(g)": 0.59, "TiCl3(g)": 0.082}, "left_on_each_nm2": {"Ti*": 2.6, "H*": 2.2, "TiCl3*": 2.0, "C*": 0.6, "TiCl2*": 0.091, "CH3NCH*": 0.081}, "doubt": "For its gases to leave at 400 °C, the model's crowding has to weaken their binding: HCN's by at least 1.7 eV. On a real face they may stay, or react in another way.", "one_of_its_routes": "Ti(N(CH3)2)2Cl2(g) → 2/3 TiCl3* + 1/3 Ti* + 2 CH3NCH2(g) + H2(g)", "steps": [{"step": "Ti(N(CH3)2)2Cl2(g) → Ti(N(CH3)2)2Cl2*", "values": "as above"}, {"step": "Ti(N(CH3)2)2Cl2* → Ti(CH3NCH2)(N(CH3)2)Cl2* + H*", "values": "as above"}, {"step": "Ti(CH3NCH2)(N(CH3)2)Cl2* → Ti(N(CH3)2)Cl2* + CH3NCH2*", "values": "as above"}, {"step": "Ti(N(CH3)2)Cl2* → Ti(N(CH3)2)Cl* + Cl*", "times": "1/3", "rev-vdW-DF2": [-0.49, 0.41, 8.2, 8.9, 9.5], "r²SCAN+rVV10": [-0.48, 0.45, 7.8, 8.6, 9.2], "optB88-vdW": [-0.41, 0.44, 7.9, 8.7, 9.3], "RPBE": [-0.33, 0.53, 7.0, 7.9, 8.6], "bonds_at_the_saddle": "Ti–Cl 2.96 Å", "log10_prefactor": 12.6}, {"step": "Ti(N(CH3)2)Cl2* → TiCl2* + N(CH3)2*", "times": "2/3", "values": "as above"}, {"step": "Ti(N(CH3)2)Cl* → Ti(N(CH3)2)* + Cl*", "times": "1/3", "rev-vdW-DF2": [-0.39, 0.41, 8.3, 9.0, 9.5], "r²SCAN+rVV10": [-0.36, 0.45, 7.8, 8.7, 9.3], "optB88-vdW": [-0.31, 0.41, 8.3, 9.1, 9.6], "RPBE": [-0.14, 0.46, 7.7, 8.5, 9.1], "bonds_at_the_saddle": "Ti–Cl 2.90 Å", "log10_prefactor": 12.6}, {"step": "TiCl2* + Cl* → TiCl3*", "times": "2/3", "values": "as above"}, {"step": "Ti(N(CH3)2)* → Ti(CH3NCH2)* + H*", "rev-vdW-DF2": [-1.59, 0.01, 13.0, 13.1, 13.1], "r²SCAN+rVV10": [-1.66, 0.02, 13.0, 13.1, 13.1], "optB88-vdW": [-1.55, 0.04, 13.0, 13.1, 13.1], "RPBE": [-1.38, 0.1, 12.7, 12.7, 12.8], "bonds_at_the_saddle": "C–H 1.39 Å", "log10_prefactor": 13.2}, {"step": "Ti(CH3NCH2)* → Ti* + CH3NCH2*", "rev-vdW-DF2": [0.24, 0.64, 6.2, 7.4, 8.2], "r²SCAN+rVV10": [0.26, 0.71, 5.5, 6.7, 7.7], "optB88-vdW": [0.29, 0.66, 5.9, 7.1, 8.0], "RPBE": [0.44, 0.72, 5.3, 6.6, 7.6], "bonds_at_the_saddle": "Ti–N 3.95 Å", "log10_prefactor": 13.0}, {"step": "Ti* + N(CH3)2* → Ti(N(CH3)2)*", "times": "2/3", "rev-vdW-DF2": [0.06, 0.7, 5.7, 7.1, 8.0], "r²SCAN+rVV10": [0.08, 0.79, 4.8, 6.3, 7.4], "optB88-vdW": [0.02, 0.62, 6.6, 7.8, 8.6], "RPBE": [-0.11, 0.44, 8.5, 9.4, 10.0], "bonds_at_the_saddle": "Ti–N 3.44 Å", "log10_prefactor": 13.3}, {"step": "CH3NCH2* → CH3NCH2(g)", "times": "2", "values": "as above"}, {"step": "2 H* → H2*", "values": "as above"}, {"step": "H2* → H2(g)", "values": "as above"}]}, "by_thermodynamics": {"about": "Each reactant's most favourable overall reaction by itself or with the film, whatever its rate, among the calculated solids and this network's gases, by rev-vdW-DF2's free energy at 300 °C.", "Ti(N(CH3)2)2Cl2": {"reaction": "48/5 Ti5Si3(s) + Ti(N(CH3)2)2Cl2(g) → 36/5 Ti5Si4(s) + TiCl2(s) + 6 TiH2(s) + 4 TiC(s) + 2 TiN(s)", "electronic energy, and free energy at 200, 300 and 400 °C with each gas at 1 bar, in eV": {"rev-vdW-DF2": [-14.68, -13.36, -12.89, -12.42], "r²SCAN+rVV10": [-15.17, -13.86, -13.39, -12.91], "optB88-vdW": [-15.42, -14.11, -13.64, -13.16], "RPBE": [-8.18, -6.87, -6.4, -5.92]}, "agreement": "The functionals agree on the sign at 300 °C, where they differ by up to 7.24 eV, or 63% of its mean size."}, "SiH3Cl": {"reaction": "13/5 Ti5Si3(s) + SiH3Cl(g) → 11/5 Ti5Si4(s) + 1/2 TiCl2(s) + 3/2 TiH2(s)", "electronic energy, and free energy at 200, 300 and 400 °C with each gas at 1 bar, in eV": {"rev-vdW-DF2": [-3.24, -2.09, -1.87, -1.64], "r²SCAN+rVV10": [-3.33, -2.18, -1.96, -1.73], "optB88-vdW": [-3.29, -2.14, -1.91, -1.69], "RPBE": [-1.82, -0.67, -0.45, -0.22]}, "agreement": "The functionals agree on the sign at 300 °C, where they differ by up to 1.51 eV, or 98% of its mean size."}}, "decomposition_in_the_gas": {"method": "Single points in Gaussian bases in our DFT code, on PBE0-D3(BJ) structures, for the single steps that a search with the learned potential OrbMol-v2 found likeliest. Saddles have transition-state theory's rates, and bonds that break without one a ceiling, from rejoining at every collision. The rates are for 10 Pa of the vapour in 100 Pa of N2, and are forward ones alone, so less is lost where the products rejoin. Surfaces, chains and routes of several steps aren't counted, and can be far faster. Against 5 measured rates of silanes' and aluminium alkyls' eliminations at high pressure, the rates were off by a mean factor of 18.1 in ωB97M-V, 19.8 in PBE0-D3(BJ) and 86.0 in r²SCAN-D4. As free-energy barriers, in ωB97M-V, 8 differences between them of over 0.2 eV (0.68 on average) were 29% off, and 100% had the right sign. So ωB97M-V missed our pass mark (tenfold, with differences under 50% off and 85% right in sign). No transition metal's rate was checked, nor the slowing at low pressure. These rates aren't in the simulation.", "Ti(N(CH3)2)2Cl2": {"fastest_at_400_°C": "Ti(N(CH3)2)2Cl2 → Ti(CH3NCH2)Cl2 + HN(CH3)2", "log10 of the calculated channels' forward rate per second at 200, 300 and 400 °C": {"ωB97M-V": [-5.5, -2.4, -0.1], "PBE0-D3(BJ)": [-4.7, -1.2, 0.9], "r²SCAN-D4": [-6.1, -1.7, 0.5], "ωB97M(2)": [-5.4, -2.3, -0.1], "CCSD(T)": [-5.7, -2.2, 0.0]}}, "SiH3Cl": {"fastest_at_400_°C": "SiH3Cl → SiHCl + H2", "log10 of the calculated channels' forward rate per second at 200, 300 and 400 °C": {"ωB97M-V": [-16.1, -11.2, -7.7], "PBE0-D3(BJ)": [-14.9, -10.2, -6.9], "r²SCAN-D4": [-14.4, -9.8, -6.6], "ωB97M(2)": [-17.2, -12.1, -8.5], "CCSD(T)": [-16.5, -11.5, -8.0]}}}}, "simulated_growth": {"about": "Simulated every 25 °C. Growth is the metal's atoms a nm² in the last cycle, and counts from 0.15. That deposit may then still be changing, by tenfold or more. What one reactant deposits otherwise is named at about that share, and etching is a net loss of the metal. Such rates assume an endless supply of gas. Self-limited growth needn't be saturated, since the cycle may clear the residues that stop a reactant by itself. A window is where growth is self-limited, the metal's share of the deposit is within 9 at.% of the film's, the precursor doesn't go on depositing with its residues, and no foreign solid is named. One is named only if it's favoured at the end of every dose (in unlimited growth, of the precursor's), among the elements and the incomplete set of compounds, nearly all binary, that were calculated. The face also has to hold over one atom a nm² of each of its foreign elements, even if only in whole ligands, so a solid may be favoured within a window too. Of several, the one that gains most for each of its atoms is named, though another may be more stable. Where the cycles swing, and no solid passes that test in all of them, one that passes it in over half of them is named. Wherever growth passed those tests as self-limited, up to five cycles were also run with the precursor's dose 100 times as long, and likewise with that of any co-reactant with Al or Zn. The precursor's part of a deposit is its metal, and that co-reactant's is all the rest. Unless that part was then under 4.5 atoms a nm², or under 7.5 times the usual growth, whole runs followed with the dose 10 and 100 times as long, and one that swings gives its mean. A rise from one length to the next is steep if each usual dose's length adds over 0.15 atoms a nm², and over a quarter of the usual growth. Growth doesn't count as self-limited where that part passes 45 atoms a nm² (80 for the precursor on a metal, with a co-reactant of Si or B, or with one of Al or Zn where the precursor alone deposits under 0.15) with or after a steep rise, even if it then levels off. Where the hundredfold dose gave under 45, but over 13.5 and over 22.5 times the usual growth, a dose 1,000 times as long was run too, which counts only if its own rise is steep. All those runs start from the clean face, which a longer dose can poison sooner, so a rise can be missed. The amounts are given up to 400 °C, and not for the further runs. All four functionals put every checked deposition from a halide, a carbonyl or RuO4 too far uphill, by about half of its enthalpy's mean size, so a lack of growth, or etching, may be false even where they agree.", "doubt": "Any metal from the precursor by itself grows at this compound face's rates, though it would soon cover the face, so such growth may be false. The precursor's carbon has no sink in the model's main runs, so any that stays shuts the face, and limits the growth by assumption. A lack of deposition by the precursor alone, or a window's upper end, is therefore no sign that it's stable. In the other limit, if its carbon can also become graphite with no barrier, which may be too easy, the precursor alone first goes on depositing at 300 °C in rev-vdW-DF2. Only bare C atoms and chains become graphite, so any other fragments can jam the face, and delay that by over 100 K. Such swings need the model's uniform layer, and may not be real.", "rev-vdW-DF2": {"°C": [100, 150, 250, 300, 350, 400], "Ti in a cycle": [0, 0, 0.36, 0.091, 0, 0], "Si in a cycle": [0, 0, 0.73, 0, 0], "Ti from the precursor alone, with no sink for its carbon": [0, 0, 0, 0.063, 0.15, 0], "the same if its residues can form solids": [0, 0, 0, 0.063, 0.56, 1.9], "Ti from the precursor alone, if its residues can form solids, and its carbon graphite, with no barrier": [0, 0, 0, 0.063, 0.56, 1.9], "atoms a nm² in a cycle with longer doses of Ti(N(CH3)2)2Cl2": {"250 °C": {"times as long": [1, 10, 100], "Ti": [0.36, 1.4, 12], "Si": [0.73, 2.9, 24]}, "275 °C, where a longer dose's amounts are still changing": {"times as long": [1, 10, 100, 1000], "Ti": [0.61, 3.5, 32, 110], "Si": [1.2, 7.1, 64, 210]}}, "still_changing_in_the_last_cycle": "200, 275 and 325 °C", "earlier_cycles_that_did_grow_where_the_last_doesn't,_if_ten_or_more": {"300 °C": 17, "325 °C": 11}, "C left in broken ligands by its first dose": [5.0, 5.0, 4.9, 2.6, 1.5, 0.84, 0.78], "at_200_°C_where_the_cycles_give_no_growth": {"left_on_each_nm2": {"Si*": 17, "H*": 4.9, "TiCl3*": 2.2, "CH3NCH*": 0.95}}}, "r²SCAN+rVV10": {"°C": [100, 150, 250, 300, 350, 400], "Ti in a cycle": [0, 0, 0.013, 0], "Si in a cycle": [0, 0.0067, 0.027], "Ti from the precursor alone, with no sink for its carbon": [0, 0, 0, 0, 0.059, 0], "the same if its residues can form solids": [0, 0, 0, 0, 0.059], "Ti from the precursor alone, if its residues can form solids, and its carbon graphite, with no barrier": [0, 0, 0, 0, 0.059], "atoms a nm² in a cycle with longer doses of Ti(N(CH3)2)2Cl2": {"275 °C": {"times as long": [1, 10, 100], "Ti": [0.69, 4.8], "Si": [1.4, 9.7]}, "300 °C": {"times as long": [1, 10, 100, 1000], "Ti": [1.8, 15, 55], "Si": [3.6, 30, 110]}}, "still_changing_in_the_last_cycle": "300 to 325 and 375 °C", "earlier_cycles_that_did_grow_where_the_last_doesn't,_if_ten_or_more": {"350 °C": 10}, "C left in broken ligands by its first dose": [3.9, 4.5, 1.6], "at_250_°C_where_the_cycles_give_no_growth": {"left_on_each_nm2": {"Si*": 17, "H*": 4.7, "TiCl3*": 3.0}, "most_limiting_step": "TiCl2* → TiCl* + Cl*, in the dose and purge of Ti(N(CH3)2)2Cl2. Its barrier on the bare face is 0.39 eV. Made ten times faster both ways, it raises the growth a few cycles later from 0.093 to 0.23, the most of 16 tried that pile up no residue."}}, "optB88-vdW": {"°C": [100, 150, 250, 300, 350, 400], "Ti in a cycle": [0, 0, 0.049, 0.24, 0.13, 0, 0], "Si in a cycle": [0, 0.036, 0.098, 0.26, 0, 0], "Ti from the precursor alone, with no sink for its carbon": [0, 0, 0, 0.038, 0.12, 0, 0], "the same if its residues can form solids": [0, 0, 0, 0.038, 0.12, 0.37, 1.7], "Ti from the precursor alone, if its residues can form solids, and its carbon graphite, with no barrier": [0, 0, 0, 0.038, 0.12, 0.37, 1.7], "atoms a nm² in a cycle with longer doses of Ti(N(CH3)2)2Cl2": {"250 °C": {"times as long": [1, 10, 100], "Ti": [0.24, 1.2, 12], "Si": [2.5, 25]}}, "still_changing_in_the_last_cycle": "275 to 325 °C", "earlier_cycles_that_did_grow_where_the_last_doesn't,_if_ten_or_more": {"275 °C": 93, "300 °C": 56, "325 °C": 21}, "C left in broken ligands by its first dose": [4.9, 4.7, 5.2, 2.8, 1.8, 1.2, 0.97], "at_225_°C_where_the_cycles_give_no_growth": {"left_on_each_nm2": {"Si*": 17, "H*": 4.1, "TiCl3*": 1.8, "CH3NCH*": 1.4}}}, "RPBE": {"°C": [100, 150, 250, 300, 350, 400], "Ti in a cycle": [0, 0, 0.037, 0.061, 0.055, 0.008, 0], "Si in a cycle": [0, 0.027, 0.073, 0.12, 0.11, 0.016, 0.0098], "Ti from the precursor alone, with no sink for its carbon": [0, 0, 0, 0, 0, 0.024, 0.022], "the same if its residues can form solids": [0, 0, 0, 0.018, 0.02, 0.084, 0.22], "Ti from the precursor alone, if its residues can form solids, and its carbon graphite, with no barrier": [0, 0, 0, 0.018, 0.02, 0.084, 0.22], "still_changing_in_the_last_cycle": "125 to 150 and 300 to 325 °C", "earlier_cycles_that_did_grow_where_the_last_doesn't,_if_ten_or_more": {"300 °C": 26}, "where_the_layer_swings_from_cycle_to_cycle_so_that_the_last_ones'_mean_is_given": "175 to 200 °C", "C left in broken ligands by its first dose": [2.1, 1.6, 1.9, 1.9, 1.5, 1.0, 0.98], "at_400_°C_where_the_cycles_give_no_growth": {"left_on_each_nm2": {"Si*": 17, "H*": 2.1, "C*": 1.4, "N*": 0.7}}}, "rev-vdW-DF2, if every adsorbate crowds every other": {"50 °C": "no growth of Ti5Si3", "75 to 100 °C": "no growth of Ti5Si3, with solid TiC favoured", "125 to 225 °C": "no growth of Ti5Si3, with solid TiH2 favoured", "250 to 275 °C": "no growth of Ti5Si3", "300 °C": "unlimited growth, off the film's composition", "325 °C": "self-limited growth, off the film's composition", "350 to 375 °C": "self-limited growth, off the film's composition; a dose converts or removes nearly all of the main solid within reach, so the amounts may depend on that assumed depth", "400 to 425 °C": "no growth of Ti5Si3", "450 to 550 °C": "no growth of Ti5Si3; the precursor by itself deposits more if its residues can form Ti8C5", "575 to 600 °C": "no growth of Ti5Si3, with solid SiC favoured; the precursor by itself deposits more if its residues can form Ti8C5", "625 to 650 °C": "no growth of Ti5Si3, with solid SiC favoured; the precursor by itself deposits more if its residues can form Ti2C"}, "rev-vdW-DF2, if a metal atom can join or leave the film with one halogen, as at a kink": {"50 to 125 °C": "no growth of Ti5Si3, with solid TiH2 favoured", "150 to 200 °C": "no growth of Ti5Si3", "225 to 250 °C": "self-limited growth, off the film's composition", "275 to 325 °C": "no growth of Ti5Si3, with solid SiC favoured", "350 to 475 °C": "no growth of Ti5Si3, with solid SiC favoured; the precursor by itself deposits more if its residues can form Ti8C5", "500 °C": "no growth of Ti5Si3, with solid SiC favoured; the precursor by itself deposits more if its residues can form TiC", "525 to 650 °C": "no growth of Ti5Si3, with solid SiC favoured"}}, "one_simulated_cycle": {"about": "Cycle 100 of rev-vdW-DF2's simulation at 250 °C, on each nm². Only the largest amounts are given.", "doses": [{"dose": "Ti(N(CH3)2)2Cl2", "gases_given_off_less_taken_up": {"CH3NCH2(g)": 0.8, "Ti(N(CH3)2)2Cl2(g)": -0.45, "H2(g)": 0.23, "TiCl4(g)": 0.078, "SiH4(g)": 0.071, "SiH2Cl2(g)": 0.008, "SiH3Cl(g)": 0.0059}, "left_after_its_purge": {"Si*": 16, "H*": 3.9, "TiCl3*": 2.1, "CH3NCH*": 0.91, "CH2*": 0.41, "HCN*": 0.13}, "change_in_solids": {"TiSi2(s)": 0.15}}, {"dose": "SiH3Cl", "gases_given_off_less_taken_up": {"SiH3Cl(g)": -2.3, "H2(g)": 2.0, "SiH2Cl2(g)": 1.4, "SiH3N(CH3)2(g)": 0.043, "CH3NCH2(g)": 0.04, "SiCl2(g)": 0.022}, "left_after_its_purge": {"Si*": 17, "H*": 4.0, "TiCl3*": 1.9, "CH3NCH*": 0.86, "CH2*": 0.42, "Cl*": 0.17}, "change_in_solids": {"TiSi2(s)": 0.22}}], "atoms_still_piling_up_in_each_cycle": {"H": 0.0062}}, "simulated_window_up_to_400_°C": {"rev-vdW-DF2": "none", "r²SCAN+rVV10": "none", "optB88-vdW": "none", "RPBE": "none", "agreement": "No functional has one.", "rev-vdW-DF2, if every adsorbate crowds every other": "none", "rev-vdW-DF2, if a metal atom can join or leave the film with one halogen, as at a kink": "none", "self-limited growth, without the window's other conditions": {"rev-vdW-DF2": "225 to 275 °C", "r²SCAN+rVV10": "275 to 300 °C", "optB88-vdW": "250 °C", "RPBE": "none"}}}